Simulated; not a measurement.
{"formula": "Rb2LiNbSe4", "space_group": "Fddd", "property": "Bader charges", "method": {"name": "r²SCAN+rVV10, with Bader's analysis of the density", "program": "our DFT code", "known_error": "In our tests on over 100 crystals, our DFT code's and VASP's mean charges of an element differed by 0.01 e in the median, and by about 0.3 e at most, in perchlorates, where our DFT code's match a calculation with all the electrons."}, "notes": ["A Bader charge is not an oxidation state: in a salt it's usually smaller, and in an alloy it also counts how the atoms share the space.", "Our own script averages the atoms' charges, and gives any maximum of the density on a bond between two like atoms of a non-metal or metalloid to those atoms.", "The remaining notes are on the crystal's structure and ground state.", "The gap in r²SCAN+rVV10 is typically 20 to 30% too narrow, by our tests."], "values": {"mean_charges_e": {"Rb": 0.83, "Li": 0.86, "Nb": 1.67, "Se": -1.05}, "mean_basin_volumes_Å3": {"Rb": 30.5, "Li": 3.5, "Nb": 15.8, "Se": 42.9}}, "structure": {"origin_choice": 2, "cell": {"a": 6.035, "b": 13.638, "c": 24.532}, "sites": [["Rb", "16g", 0.125, 0.125, 0.3026], ["Li", "8a", 0.125, 0.125, 0.125], ["Nb", "8b", 0.125, 0.125, 0.625], ["Se", "32h", 0.1104, 0.273, 0.82]], "relaxed_in": "r²SCAN+rVV10", "starting_structure": "a calculated one from the Alexandria database"}, "ground_state": {"method": "r²SCAN+rVV10", "program": "our DFT code", "energy_above_hull_meV_per_atom": 23, "magnetic_order": "none"}, "notes_on_the_results": {"notes": ["The remaining notes are on the crystal's structure and ground state.", "The crystal lies 23 meV per atom above another structure of this formula, one built by analogy with a form of Cs₂LiNbSe₄, in space group Fddd too but with its atoms arranged differently."]}, "run_times": {"this_property": ["Our DFT code, r²SCAN+rVV10 single point with Bader charges (16 atoms, 80 k-points): 22 s on 16 vCPUs (Intel Xeon)."]}}